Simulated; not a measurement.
{"formula": "ScMgAu4Al2", "space_group": "R-3m", "property": "plasma frequency and Fermi velocity", "method": {"name": "r²SCAN", "program": "The DFT code and BoltzTraP2 26.3.1", "known_error": "In our tests on 28 metals, its plasma frequencies missed the measured ones by 13% in the median and were mostly too high, most of all in the magnets Fe and FeSn, at 1.7 and 2.6 times the measured."}, "notes": ["BoltzTraP2 interpolated the bands from 2891 irreducible k-points. The sums over the Fermi surface are at 300 K, without spin–orbit coupling. The plasma frequency is Drude's, unscreened. All electrons are taken to have one mean free path λ, which isn't calculated. Correlations that make electrons heavier are left out."], "structure": {"cell": {"a": 4.548, "c": 22.97}, "sites": [["Sc", "3a", 0, 0, 0], ["Mg", "3b", 0, 0, 0.5], ["Au", "6c", 0, 0, 0.1258], ["Au", "6c", 0, 0, 0.3809], ["Al", "6c", 0, 0, 0.2507]], "relaxed_in": "r²SCAN", "starting_structure": "a calculated one from the Alexandria database"}, "values": {"plasma_frequency_eV": 5.88, "rms_fermi_velocity_1e5_m_per_s": 7.81, "resistivity_times_mean_free_path_1e-16_ohm_m2": 12.1, "lowest_plasma_frequency_eV": 5.66, "highest_plasma_frequency_eV": 6.3, "resistivity_times_mean_free_path_along_best_axis_1e-16_ohm_m2": 10.6, "resistivity_times_mean_free_path_along_worst_axis_1e-16_ohm_m2": 13.0}, "ground_state": {"method": "r²SCAN", "program": "dft", "energy_above_hull_meV_per_atom": 64, "magnetic_order": "none"}, "notes_on_the_results": {"notes": ["The plasma frequency is 5.66 eV in the ab plane and 6.30 along c, with a root mean square of 5.88. On their own k-mesh, these sums have 0.37 states per eV and atom at the Fermi level.", "The resistivity times λ is 13.0 × 10⁻¹⁶ Ω m² in the ab plane and 10.6 along c, with a harmonic mean of 12.1."]}, "run_times": {"this_property": ["r²SCAN single point with band energies (8 atoms, 392 k-points, bands at 58 k-points): 12 s on 4 vCPUs (AMD EPYC).", "r²SCAN single point with band energies, 10 runs (8 atoms, 392 k-points): from 9 s (bands at 169 k-points) to 18 s (bands at 1,248 k-points) on 16 vCPUs (AMD EPYC), summing to 2.3 min.", "BoltzTraP2, band interpolation and Boltzmann transport, 5 runs (8 atoms, 6 bands): from 9 s (169 irreducible k-points) to 41 s (2,891 irreducible k-points) on 4 vCPUs (AMD EPYC), summing to 87 s.", "Together these used 43 vCPU-minutes."]}}